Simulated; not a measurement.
{"film": "densified amorphous SiO₂", "guest": "Li", "method": "Plane-wave PAW DFT in our DFT code, at Γ, in fixed periodic cells with one added atom of the guest. Many starts were proposed by a learned potential, and r²SCAN found every structure here, with a cutoff of 330 eV, coarse grids and a held total spin. Energies are single points at those structures, with a free spin and the program's search for lower electronic states, in r²SCAN, r²SCAN+rVV10 and PBEsol at 570 eV, and in HSE06 and DD-PBE0 at 510 eV. (The cutoffs are smooth, and the program's warnings quote their upper ends, 10% higher.) Another method may prefer another site, spin or path than r²SCAN's. DD-PBE0 is PBE0 with 1/ε∞ of exact exchange, here 0.43. A full shell with a wide gap was tested for a magnetic state only in r²SCAN. There is no spin–orbit coupling, and no thermal or zero-point term. A cell's highest filled and lowest empty Kohn–Sham levels are given where they lie at the guest, shifted for its images, which can put them outside the gap.", "cells": "The film is modelled by 5 periodic cells, with no surface, which were chosen from 12 for a low energy and a wide gap. Each was built from chosen groups, with no dangling bond, by Wooten, Winer and Weaire's bond switching on our own rough springs, at a chosen 2.7 g/cm³, so its chemistry is assumed, and a deposited film has more defects. The learned potential PET-MAD-S 1.6 then relaxed each, with or without a brief anneal, and kept whichever of 40 or more local disturbances lowered it, and r²SCAN+rVV10 relaxed it to zero stress. This record uses 2 of them.", "check_against_measurements": "We found no measured energy of solution or charge level to check these against. Ten ions' bonds in silica, two silicate glasses and As₂Se₃ were a mean of 3.7% from those in X-ray absorption, and mostly too long, which missed our mark of 3%. The measured ions have compensating charges nearby, which these lack, and six are in a glass of another composition.", "known_errors": "Cells scatter by a median 0.14 eV, and in 10 trials another seed's first search moved the stablest energy by a mean of 0.15 eV (each about 6% of a typical one), and at worst by 0.65 eV. In cells four times as large, 9 energies at charge +1 moved by a mean of 0.02 eV (about 1%), 16 at +2 by 0.10 eV (2%), and 10 at higher charges by 0.25 eV (5%), and at worst by 0.53 eV. About a tenth of charged sites have a potential that is centred away from the guest, and can be further off. VASP's r²SCAN, at the same structures, differed from 21 energies of solution by a mean of 0.04 eV (1.5%). A search twice as hard found a site over 0.1 eV lower for 16 of 81 charges, and ended that much higher for 3. Real films have rarer and deeper sites, and other defects, than a few small cells do, and their density may differ.", "film_alone": {"atoms_in_a_cell": {"Si": 40, "O": 80}, "density_g_per_cm3": 2.57, "r²SCAN_permittivity_at_Γ_as_a_median_of_three_cells": {"static": 4.32, "optical": 2.33}, "gap_at_Γ_eV": {"r²SCAN": 6.37, "r²SCAN+rVV10": 6.26, "PBEsol": 5.62, "HSE06": 7.54, "DD-PBE0": 10.23}}, "definitions": "An energy of solution is that of moving one atom from its own crystal (bcc Li, relaxed in each semilocal method on a dense mesh), or from the vacuum, to the lowest site found in a cell. Any electrons go to or from the middle of that method's gap. A real contact sets another Fermi level, and each eV higher adds the charge × 1 eV, so a negative energy needn't mean that the metal dissolves. A charge is the whole cell's, and needn't be the guest's oxidation state. Its images are corrected by Kumagai and Oba's scheme. Charges from 0 to +1 were tried. A learned potential relaxed over 100 starts in a cell, in its voids and its bonds, and at each charge r²SCAN relaxed the lowest few and some others. The guest replaces no atom, so a slow reaction with the film could end lower. A charge has values only if r²SCAN leaves no loose electron, hole or spin in the film in at least half of the cells, though the film's own bonds may take up or give a pair of electrons. A level under 0 or over the gap lies in a band. Two of the film's atoms count as bonded up to 0.33 Å over their covalent radii's sum, unless both are Si, Ge, B or P and they share two or more N, O or C neighbours. A bond is listed as broken or made only if their distance also changes by over 0.5 Å, and a metal's contacts with metals, Si or Ge aren't listed.", "stablest_charge_at_mid-gap": {"r²SCAN": "+1", "r²SCAN+rVV10": "+1", "PBEsol": "+1", "HSE06": "+1", "DD-PBE0": "+1"}, "its_mean_energy_of_solution_eV": {"from_its_crystal": {"r²SCAN": -1.95, "r²SCAN+rVV10": -2.05, "PBEsol": -1.91}, "from_the_free_atom": {"r²SCAN": -3.53, "r²SCAN+rVV10": -3.67, "PBEsol": -3.59, "HSE06": -3.7, "DD-PBE0": -4.01}}, "references'_moments_μB": {"the_free_atom": 1.0}, "mean_charge_levels_over_the_valence_edge_eV": {"r²SCAN": {"+1/0": 5.31}, "r²SCAN+rVV10": {"+1/0": 5.29}, "PBEsol": {"+1/0": 4.95}, "HSE06": {"+1/0": 6.26}, "DD-PBE0": {"+1/0": 7.96}}, "methods_agree_on": {"the_stablest_charge": true, "the_sign_from_its_crystal": true, "the_sign_from_the_free_atom": true}, "by_charge": {"0": {"mean_from_its_crystal_eV": {"r²SCAN": 0.17, "r²SCAN+rVV10": 0.11, "PBEsol": 0.24}, "mean_from_the_free_atom_eV": {"r²SCAN": -1.4, "r²SCAN+rVV10": -1.51, "PBEsol": -1.44, "HSE06": -1.21, "DD-PBE0": -1.16}, "r²SCAN_lowest_sites": {"cell 1": {"from_its_crystal_eV": 0.19, "film's_bonds_changed": "none", "neighbours_Å": "O 1.90, O 1.92, O 1.96, O 1.98", "guest's_Bader_charge_e": 0.9, "cell's_moment_μB": 1.0, "atoms_within_3.6_Å_of_the_guest_xyz": "O 0.44 -0.29 1.82; O 1.27 -0.03 -1.43; O -1.16 1.57 0.16; O -1.73 -0.96 -0.15; Si -2.51 0.53 0.33; Si 1.02 -1.34 -2.39; Si -0.91 -0.40 2.80; O -2.18 0.15 2.02; O 0.56 -2.63 -1.57; Si 1.97 -0.22 2.42; Si 2.11 1.32 -1.94; Si -0.66 3.06 0.54; O 0.73 2.84 1.36; O 2.99 -0.59 1.23; Si -2.31 -2.45 -0.33; O -3.03 0.81 -1.28; O 3.03 1.77 -0.71; O -0.07 -0.87 -3.48; O 1.09 2.47 -2.38"}, "cell 2": {"from_its_crystal_eV": 0.15, "film's_bonds_changed": {"broken": {"Si–O": 1}, "made": {"Si–O": 1}}, "neighbours_Å": "O 1.82, O 1.95, O 1.98", "guest's_Bader_charge_e": 0.91, "cell's_moment_μB": 1.0, "guest's_Hirshfeld_moment_μB": 0.01, "highest_filled_level": {"over_the_film's_valence_edge_eV": 3.17, "share_on_the_guest": 0.0}, "atoms_within_3.6_Å_of_the_guest_xyz": "O -0.87 1.33 0.87; O 1.47 0.75 1.05; O 0.32 0.33 -1.92; Si 0.69 2.21 1.44; O 1.31 -2.03 -1.53; Si -1.01 1.10 -2.54; Si 2.34 -0.40 1.77; Si 1.42 -0.73 -2.52; O 2.65 -1.54 0.64; O -2.29 0.24 -2.16; Si -2.43 1.61 1.25; O 0.61 3.16 0.11; O -1.15 2.54 -1.85; O 1.34 -0.98 2.91; Si 2.31 -2.71 -0.42"}}}, "+1": {"mean_from_its_crystal_eV": {"r²SCAN": -1.95, "r²SCAN+rVV10": -2.05, "PBEsol": -1.91}, "mean_from_the_free_atom_eV": {"r²SCAN": -3.53, "r²SCAN+rVV10": -3.67, "PBEsol": -3.59, "HSE06": -3.7, "DD-PBE0": -4.01}, "r²SCAN_lowest_sites": {"cell 1": {"from_its_crystal_eV": -1.93, "charge_correction_in_that_eV": 0.39, "film's_bonds_changed": "none", "neighbours_Å": "O 1.86, O 1.91, O 1.96, O 2.02", "guest's_Bader_charge_e": 0.9, "cell's_moment_μB": 0, "atoms_within_3.6_Å_of_the_guest_xyz": "O -0.43 1.78 0.36; O 1.56 -0.76 0.78; O -0.18 -0.09 -1.95; O -1.69 -1.08 -0.25; Si -1.26 -1.31 -1.82; O 0.97 1.25 2.43; Si 1.82 -0.09 2.28; O -0.83 -2.12 1.96; Si 0.24 2.48 1.71; O 1.52 1.90 -1.88; Si -1.52 2.65 -0.47; Si -2.14 -2.01 1.03; Si 0.65 0.97 -2.89; Si 2.44 -2.11 0.34; O -0.51 -2.72 -1.93; O -2.30 1.87 -1.66; O 1.39 -3.22 -0.15"}, "cell 2": {"from_its_crystal_eV": -1.97, "charge_correction_in_that_eV": 0.38, "film's_bonds_changed": "none", "neighbours_Å": "O 1.99, O 2.00, O 2.02, O 2.09", "guest's_Bader_charge_e": 0.91, "cell's_moment_μB": 0, "atoms_within_3.6_Å_of_the_guest_xyz": "O 0.25 -1.40 -1.39; O -0.71 -0.58 1.78; O 1.76 0.98 0.03; O -1.47 1.39 0.50; O -2.27 -1.02 -0.91; Si -1.67 0.72 1.97; Si -1.24 -2.10 -1.53; Si 1.57 2.55 0.59; Si 1.39 -1.18 -2.56; Si 3.14 0.25 -0.56; Si -0.16 -1.82 2.68; O 2.73 -0.73 -1.77; O 0.28 3.37 0.08; O 0.12 -3.00 1.62; O 0.58 2.46 -2.30; Si -2.64 2.28 -0.24; O 1.43 2.41 2.17; O 0.94 0.08 -3.45; O -1.45 1.10 -3.08"}}}}, "doubts": ["Some of these results are doubtful; see the notes after them."], "notes_on_the_results": {"doubts": ["At charge 0 in cell 1, in r²SCAN, r²SCAN+rVV10, PBEsol and HSE06, an electron lies in the film, away from the guest.", "At charge 0 in cell 1, in DD-PBE0, much of the spin lies in the film, away from the guest."]}, "run_times": ["the guest's starting places, by geometry alone, 2 runs: 10 s each on 4 vCPUs (AMD EPYC).", "relaxations with a learned potential, and not DFT, 8 runs (121 atoms): 4 to 29 s each on one shared H100.", "relaxations at each charge, in r²SCAN at the searches' cutoff, in our DFT code, 2 runs (121 atoms): 720 to 1,179 s each on 8 vCPUs (Intel Xeon).", "single points in r²SCAN, then r²SCAN+rVV10, then PBEsol, with the search for lower states, in our DFT code, 6 runs (120 to 121 atoms): 51 to 463 s each on 8 vCPUs (AMD EPYC, Intel Xeon).", "single points in HSE06, then DD-PBE0, with the search for lower states, in our DFT code, 2 runs (120 atoms): 13 to 21 s each on one H200.", "single points in HSE06, then DD-PBE0, with the search for lower states, in our DFT code (121 atoms): 646 s on 16 vCPUs (AMD EPYC).", "single points in HSE06, then DD-PBE0, with the search for lower states, in our DFT code, 3 runs (121 atoms): 16 to 20 s each on one H100.", "relaxations of the film with the guest taken out, in r²SCAN at the searches' cutoff, in our DFT code, 2 runs (120 atoms): 141 to 485 s each on 4 vCPUs (Intel Xeon).", "relaxations at each charge, in r²SCAN at the searches' cutoff, in our DFT code (121 atoms): 165 s on 4 vCPUs (Intel Xeon).", "the free atom in r²SCAN, in our DFT code (1 atoms): 29 s on 8 vCPUs (AMD EPYC).", "the free atom in r²SCAN+rVV10, in our DFT code (1 atoms): 35 s on 8 vCPUs (AMD EPYC).", "the free atom in PBEsol, in our DFT code (1 atoms): 17 s on 8 vCPUs (AMD EPYC).", "the free atom in HSE06, in our DFT code (1 atoms): 22 s on 8 vCPUs (AMD EPYC).", "the free atom in DD-PBE0, in our DFT code (1 atoms): 107 s on 8 vCPUs (Intel Xeon).", "the guest's own crystal, relaxed in r²SCAN, in our DFT code (1 atoms): 8 s on 8 vCPUs (AMD EPYC).", "the guest's own crystal, relaxed in r²SCAN+rVV10, in our DFT code (1 atoms): 10 s on 8 vCPUs (AMD EPYC).", "the guest's own crystal, relaxed in PBEsol, in our DFT code (1 atoms): 7 s on 8 vCPUs (AMD EPYC)."]}